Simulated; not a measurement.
{"property": "adsorption energy", "adsorbate": "MoCl5", "adsorbate_name": "molybdenum pentachloride", "adsorbate_formula": "Cl5Mo", "surface": "bare Ni(111)", "series": ["Adsorption of compounds of Mo on bare Ni(111), changing the ligands", "Adsorption of the compounds MCl5 on bare Ni(111), changing the central atom M", "Adsorption of MoCl5 on the close-packed faces of bare metals, changing the metal"], "definition": "The energy of the slab with one adsorbate, less those of the relaxed clean slab and the free adsorbate, so that a negative one means binding. It has no zero-point, thermal or spin–orbit term.", "method": "Plane-wave PAW DFT, with a dipole correction and Gaussian smearing of 0.2 eV, extrapolated to none. r²SCAN+rVV10 relaxed the slabs at a cutoff of 570 eV with a shifted 2×2 mesh, and their energies are single points with a shifted 3×3 mesh. rev-vdW-DF2 and vdW-DF2 each relaxed the lowest structure and its references again, with no search of its own (so a looser form may be lower in it) and with the slab scaled to its own lattice, at 510 eV (570 for vdW-DF2). The free adsorbate is in a box, at Γ with 0.01 eV of smearing. The DFT code's cutoffs are the middle of a smooth edge, and its single points have its search for lower electronic states. Its runs with the adsorbate are spin-polarised, with a free moment.", "slab": "The slab was cut from the bulk crystal, with 4 atomic layers. The lowest 2 are held at the bulk's places. Its cell has 64 Ni, and one adsorbate on one side, which is 1.20 per nm².", "search": "The learned potential PET-MAD with D3, the learned potential PET-OMat with D3 and another learned potential proposed poses from 288 starts and 96 further moves. DFT took a few steps in 10 trials, and went on to relax 4. The search was for the whole molecule, and didn't look for its reactions, whose products may lie much lower. Starts were put in contact, so a barrier may lie between the gas and a structure here.", "known_errors": "Against 16 measured energies of NH₃ and small organic molecules on Cu, Ag, Au and Pt, r²SCAN+rVV10 failed our check. It missed them by 0.22 eV on average (31% of their mean), always binding too strongly, and changes between like cases by 0.22 eV (42%). The other methods' errors in the energies were 11% in rev-vdW-DF2, 34% in vdW-DF2 and 55% in RPBE (4 cases). None of those adsorbates had Cl or Mo. Against the RPA on its own structures, on Cu, Ru, Mo and TiN, r²SCAN+rVV10 bound molecules more strongly by 0.42 eV on average (44%, in 38 cases), and atoms and radicals by 0.45 eV (12%, in 17). rev-vdW-DF2 did so by 21% and 13%. In 70 random cases, two searches that were at least as thorough as this one differed by over 0.05 eV in five (by up to 1.2 eV, or about 50%), and in a sixth only one of them found a minimum with the molecule whole. So a lower structure is missed in a few per cent or more. In 25 cases, 1.3 to 2 times the area moved the energy by 0.02 eV on average (1%), and 0.19 at most. On ten metallic faces two more held layers moved CO's and O's energies by 0.06 eV on average (2%), and by 0.13 at most.", "adsorption_energy_eV": {"r²SCAN+rVV10": -4.82, "rev-vdW-DF2": -3.92, "vdW-DF2": -2.45}, "agreement": "The 3 functionals agree on the sign. They span 2.37 eV, or 49% of r²SCAN+rVV10's value.", "log10_of_the_desorption_rate_per_s": {"about": "Only an estimate, which takes the binding energy for the barrier. Its prefactor of 1e16 per second is assumed, and could be off by two or three powers of ten. Each 0.1 eV of error in the energy is about another, and r²SCAN+rVV10 mostly binds too strongly, so the true rate is probably higher, and may lie outside the range. A reaction may come first.", "150 °C": {"r²SCAN+rVV10": -41, "range_over_the_functionals": [-41, -13]}, "300 °C": {"r²SCAN+rVV10": -26, "range_over_the_functionals": [-26, -6]}}, "in_r²SCAN+rVV10": {"geometry": {"about": "A bond here is a distance within 0.4 Å of the sum of two covalent radii, or 0.3 Å with H.", "binding": "Its Mo is bonded to 3 Ni of the surface; 2 of its Cl are each bonded to 1 Ni of the surface; 2 of its Cl are each bonded to 2 Ni of the surface.", "bonds_to_the_surface": {"adsorbate Mo (which had bonds to 5 Cl) to surface Ni": {"ang": [2.38, 2.78, 2.78], "bond_index_ICOBI": [0.55, 0.19, 0.19]}, "adsorbate Cl (which had bonds to 1 Mo) to surface Ni": {"ang": [2.27, 2.27, 2.34, 2.34, 2.34, 2.34], "bond_index_ICOBI": [0.24, 0.24, 0.21, 0.21, 0.21, 0.21]}}, "height_of_its_lowest_Cl_over_the_outermost_Ni_ang": 2.04, "its_most_changed_bonds_free_and_adsorbed_ang": {"Mo–Cl": [[2.235, 2.57], [2.307, 2.571], [2.235, 2.438], [2.306, 2.44]]}, "largest_move_in_the_slab_but_for_H_ang": {"Ni": 0.14}, "shortest_distance_to_its_periodic_images_ang": 5.16}, "parts_of_the_energy_eV": {"straining_the_slab": 0.22, "straining_the_adsorbate": 2.38, "between_its_periodic_images_without_the_slab": -0.02, "joining_the_two_in_those_shapes": -7.4}, "rVV10's_term_within_the_whole_eV": -0.89, "bader_charges_e": {"net_on_the_adsorbate's_atoms": -1.12, "at_its_closest_bonds_before_and_after": {"adsorbate Mo (which had bonds to 5 Cl)": [2.08, 1.5], "adsorbate Cl (which had bonds to 1 Mo)": [-0.39, -0.53], "surface Ni": [-0.03, -0.17]}}, "dipole_of_the_free_adsorbate_debye": 0.6, "work_function_clean_and_covered_eV": [4.99, 5.9], "d_band_centre_of_the_clean_site_from_the_fermi_level_eV": {"Ni": -1.88}, "moments_muB": {"free_adsorbate": 1.0, "clean_slab": 50.65, "slab_with_the_adsorbate": 52.15, "of_which_on_the_adsorbate_by_hirshfeld": 2.11, "sum_of_the_slab's_atoms'_sizes_clean_and_covered": [50.6, 50.0]}, "vibrations": {"about": "Harmonic and unscaled. The slab is fixed but for atoms bonded to the adsorbate (unless 6.5 or more times as heavy as their partner), so some modes are partly the slab's. The zero-point change is with all of it fixed. The adsorbed list has only modes with over 12% of their kinetic energy on the adsorbate, so it may lack the Mo–Ni stretching against the surface, in which mostly the slab's lighter atom moves. Modes against the surface are rough, and those under 100 cm⁻¹ aren't listed.", "free_per_cm": [442, 415, 394, 383, 321, 184, 177, 175, 147, 123], "adsorbed_per_cm": [359, 285, 278, 270, 265, 264, 245, 232, 224, 224, 221, 218, 211, 200, 194, 188, 186, 160, 159, 150, 147, 134, 131, 121, 118, 117], "change_of_zero_point_energy_on_adsorption_eV": 0.0}, "other_relaxed_structures": [{"binding": "Its Mo is bonded to 3 Ni of the surface; 2 of its Cl are each bonded to 1 Ni of the surface; 2 of its Cl are each bonded to 2 Ni of the surface.", "closest_bonds": ["adsorbate Mo (which had bonds to 5 Cl) to surface Ni, 2.36 Å", "adsorbate Cl (which had bonds to 1 Mo) to surface Ni, 2.27 Å"], "energy_from_the_same_zero_eV": -4.79}], "structure": {"about": "In Å, from the slab's nearest atom, with z along the outward normal.", "cell_ang": [[9.801, 0.0, 0.0], [-4.901, 8.488, 0.0], [0.0, 0.0, 27.0]], "adsorbate": ["Mo -0.59 1.79 2.05", "Cl 0.03 -0.56 2.20", "Cl 1.76 2.43 2.19", "Cl -3.06 1.09 1.96", "Cl -0.93 1.99 4.34", "Cl -1.23 4.28 1.96"], "nearest_atoms_of_the_slab": ["Ni 0.00 0.00 0.00", "Ni 1.25 2.16 0.00", "Ni -3.69 2.15 -0.02", "Ni -0.01 4.29 -0.03", "Ni -2.46 4.28 -0.03", "Ni -2.48 0.02 -0.03", "Ni -1.22 2.14 -0.22", "Ni -1.23 6.42 -0.11", "Ni -4.93 0.01 -0.11", "Ni 3.68 2.15 -0.10", "Ni 1.23 -2.10 -0.10", "Ni 2.46 4.29 -0.08", "Ni -1.23 -2.12 -0.09", "Ni 2.46 0.02 -0.10", "Ni 1.22 6.39 -0.10"]}}, "as_the_other_functionals_relaxed_it": {"rev-vdW-DF2": {"lattice_longer_by_percent": 0.9, "bond_from_its_Mo_to_Ni_ang": 2.34}, "vdW-DF2": {"lattice_longer_by_percent": 4.4, "bond_from_its_Mo_to_Ni_ang": 2.47}}, "orbital_levels_from_the_vacuum_eV": {"about": "An empty level within 1.2 eV of the vacuum is left out.", "r²SCAN+rVV10": {"free_adsorbate": {"highest_filled": -6.44, "lowest_empty": -5.95}}}, "runs_below": "They are those on the slab with its adsorbate, and any that ran out of memory. The references' had like inputs, and are left out with their warnings. The first steps were stopped after six on purpose, which the DFT code can call a failure.", "run_times": ["relaxations with a learned potential, and not DFT (70 atoms): 20 s on one shared H100.", "search for poses with the learned potential PET-MAD-S 1.6.0 and D3 (70 atoms): 914 s on 16 vCPUs (AMD EPYC).", "search for poses with the learned potential PET-OMat-S 1.0.0 and D3 (70 atoms): 440 s on 16 vCPUs (AMD EPYC).", "r²SCAN+rVV10 first steps from several poses in the DFT code, 3 runs (70 atoms): 873 to 2,702 s each on 8 vCPUs (AMD EPYC, Intel Xeon).", "r²SCAN+rVV10 relaxation, 2 runs (70 atoms): 402 to 1,018 s each on 8 vCPUs (AMD EPYC, Intel Xeon).", "run in the DFT code that needed more memory: 2,020 s on 8 vCPUs (AMD EPYC).", "r²SCAN+rVV10 forces at displaced structures, for vibrations, in the DFT code (70 atoms): 10,880 s on 16 vCPUs (Intel Xeon).", "r²SCAN+rVV10 single point, 2 runs (70 atoms): 925 to 1,024 s each on 16 vCPUs (AMD EPYC).", "rev-vdW-DF2 relaxation (70 atoms): 385 s on 8 vCPUs (Intel Xeon).", "rev-vdW-DF2 single point (70 atoms): 306 s on 16 vCPUs (Intel Xeon).", "vdW-DF2 relaxation (70 atoms): 541 s on 8 vCPUs (Intel Xeon).", "vdW-DF2 single point (70 atoms): 313 s on 16 vCPUs (AMD EPYC)."]}